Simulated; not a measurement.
{"formula": "Tl3TmBi2Te6", "space_group": "C2/m", "property": "band gap", "method": {"name": "HSE06, without phonons or spin–orbit coupling", "program": "our DFT code", "known_error": "We have no test on a narrow gap among heavy atoms with 4f electrons in the core, and in our tests on 56 compounds of Tl, Pb or Bi, HSE06 without spin–orbit coupling missed the measured gap by 0.5 eV on average, and was usually too wide."}, "notes": ["Spin–orbit coupling, which is left out, may narrow or close this gap.", "In our tests on 266 insulators with bismuth, it took 0.45 eV off the gap in the median, and up to 1.7.", "HSE06's band edges were sought on its k-mesh, at points where the ground state's bands lie at or near their edges, and where its own levels pointed to a narrower gap. So a place that symmetry doesn't fix is usually taken from those bands, and is only rough.", "Real 4f levels can lie within the gap, and absorb light below it.", "The gap with spin–orbit coupling isn't calculated, since our PAW files with 4f electrons in the core are only scalar-relativistic.", "Coordinates of k are in the reciprocal axes of the conventional cell.", "The remaining notes are on the crystal's structure and ground state.", "Tm is calculated as trivalent, with its 4f electrons held in the core, so their moment and levels are left out. Its PAW file is pslibrary's, regenerated with an added f projector that was set by agreement with VASP.", "Tm's empty 4f level may really lie below the conduction band, and narrow the gap."], "caution": "The crystal's structure or ground state is in some doubt; see the notes after the results.", "structure": {"cell": {"a": 7.747, "b": 13.424, "c": 8.338, "beta": 108.03}, "sites": [["Tl", "2a", 0, 0, 0], ["Tl", "4g", 0, 0.3317, 0], ["Tm", "2d", 0, 0.5, 0.5], ["Bi", "4h", 0, 0.166, 0.5], ["Te", "4i", 0.2482, 0, 0.7194], ["Te", "8j", 0.2356, 0.3374, 0.7195]], "relaxed_in": "r²SCAN+rVV10", "starting_structure": "a calculated one from the Alexandria database"}, "values": {"band_gap_eV": 1.03, "gap_type": "indirect", "valence_top_at": "near k = (0, 0.16, 0.5)", "conduction_bottom_at": "zone-boundary point k = (0, 1, 0)", "least_direct_gap_eV": 1.41, "least_direct_gap_at": "zone-boundary point k = (0, 1, 0)", "band_gap_with_spin_orbit_eV": null}, "ground_state": {"method": "r²SCAN+rVV10", "program": "our DFT code", "energy_above_hull_meV_per_atom": 5, "band_gap_eV": 0.86, "magnetic_order_without_4f_moments": "none"}, "notes_on_the_results": {"notes": ["The remaining notes are on the crystal's structure and ground state.", "A further run in VASP shows that spin–orbit coupling may open, close or invert a gap in the ground state."]}, "run_times": {"this_property": ["Our DFT code, HSE06 single point with band energies (12 atoms, 36 k-points, bands at 6 k-points): 2.4 min on 32 vCPUs (Intel Xeon)."]}}